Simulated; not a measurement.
{"formula": "C18H22N2O4", "space_group": "P-1", "property": "orbital make-up of the electronic states", "method": {"name": "r²SCAN+rVV10, with Löwdin's projections of the states", "program": "our DFT code", "known_error": "In our tests on 61 crystals, our DFT code and VASP agreed within 0.05 eV on a centre and 1 point on a share nine times in ten, but another choice of orbitals often changes a share by 10 to 60% of itself, and typically moves a centre by 0.1 eV, or by 0.3 for an early metal's d and 0.7 for a metal's p."}, "notes": ["Our DFT code projects the states on free atoms' orbitals, made orthogonal by Löwdin's method, and our own script averages over energy, so counts and shares are approximate.", "A shell's centre is the mean energy of the middle 80% of its filled states, over all its element's atoms, and its marks are the means around their 10% and 90% points. Its count includes its share of the bonds, so a formally empty shell has one too.", "What a shell has below the lowest energy that is counted, as in the 2s bands of N, O and F, is left out, so its count can be short.", "Energies are from the valence-band top, and states are counted down to −12 eV. A shell may have gaps between its marks, so its centre is a mean and needn't be a level. Weight in a distant band can pull a mark far out, and the centre too.", "The shares of the highest filled and the lowest empty state are means over any states that are degenerate with them. Those within 0.3 eV can differ, since a flatter band nearby can outweigh that state.", "The rest of the states lies in shells that aren't named, such as most elements' outer s, or in no orbital, as between the atoms.", "The remaining notes are on the crystal's structure and ground state.", "In a crystal of molecules, the gap in r²SCAN+rVV10 was typically 35 to 45% narrower than by G₀W₀ in our tests."], "structure": {"cell": {"a": 7.146, "b": 6.985, "c": 8.514, "alpha": 92.52, "beta": 92.26, "gamma": 114.43}, "sites": [["C", "2i", 0.0163, 0.2688, 0.0049], ["C", "2i", 0.0655, 0.5733, 0.4408], ["C", "2i", 0.0893, 0.1249, 0.281], ["C", "2i", 0.1409, 0.8641, 0.9102], ["C", "2i", 0.2214, 0.3339, 0.0615], ["C", "2i", 0.2558, 0.2579, 0.2031], ["C", "2i", 0.2932, 0.6518, 0.4868], ["C", "2i", 0.3915, 0.4765, 0.9676], ["C", "2i", 0.4341, 0.779, 0.3668], ["H", "2i", 0.0227, 0.6831, 0.1065], ["H", "2i", 0.0243, 0.7072, 0.4311], ["H", "2i", 0.032, 0.4914, 0.3235], ["H", "2i", 0.1149, 0.0641, 0.3907], ["H", "2i", 0.301, 0.9197, 0.9527], ["H", "2i", 0.2723, 0.0762, 0.675], ["H", "2i", 0.3327, 0.5192, 0.5095], ["H", "2i", 0.3333, 0.7504, 0.5976], ["H", "2i", 0.3658, 0.4049, 0.847], ["H", "2i", 0.3731, 0.6241, 0.9597], ["H", "2i", 0.4093, 0.2972, 0.254], ["O", "2i", 0.3702, 0.1718, 0.5923], ["O", "2i", 0.3763, 0.831, 0.2455], ["N", "2i", 0.1054, 0.9345, 0.7732]], "relaxed_in": "r²SCAN+rVV10", "starting_structure": "a measured one from the Crystallography Open Database"}, "values": {"filled_shells": {"C 2p": {"electrons_per_atom": 2.8, "centre_eV": -4.33, "lower_mark_eV": -8.7, "upper_mark_eV": -0.9}, "H 1s": {"electrons_per_atom": 0.7, "centre_eV": -4.9, "lower_mark_eV": -9.5, "upper_mark_eV": -1.8}, "O 2p": {"electrons_per_atom": 4.7, "centre_eV": -2.99, "lower_mark_eV": -7.3, "upper_mark_eV": -0.1}, "N 2p": {"electrons_per_atom": 3.6, "centre_eV": -3.73, "lower_mark_eV": -9.4, "upper_mark_eV": -0.6}}, "shares_within_0.3_eV_of_the_valence_band_top_percent": {"O 2p": 80, "C 2p": 13, "N 2p": 2, "H 1s": 2, "the rest": 3}, "shares_within_0.3_eV_of_the_conduction_band_bottom_percent": {"C 2p": 68, "N 2p": 22, "H 1s": 5, "the rest": 5}, "shares_of_the_highest_filled_state_percent": {"O 2p": 76, "C 2p": 15, "N 2p": 4, "H 1s": 2, "the rest": 4}, "shares_of_the_lowest_empty_state_percent": {"C 2p": 70, "N 2p": 19, "H 1s": 5, "O 2p": 1, "the rest": 5}}, "ground_state": {"method": "r²SCAN+rVV10", "program": "our DFT code", "energy_above_hull_meV_per_atom": 138, "magnetic_order": "none"}, "notes_on_the_results": {"notes": ["The remaining notes are on the crystal's structure and ground state.", "Its volume ends 8% smaller than in the measured structure from which it began. The calculation leaves out thermal and zero-point expansion."]}, "run_times": {"this_property": ["Our DFT code, r²SCAN+rVV10 single point with density of states (46 atoms, 48 k-points, 567-point k-mesh for the density of states): 72 s on 16 vCPUs (AMD EPYC)."]}}